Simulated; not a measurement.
{"formula": "C12H11Cl2MnN5O", "space_group": "Cc", "property": "magnetic ground state among collinear orders", "method": {"name": "r²SCAN+rVV10", "program": "dft", "known_error": "On insulators without a U in our tests, it told rightly whether a magnet has a net moment or is an antiferromagnet in 124 of 135, missed measured ordered moments by 0.4 μB on average, and gave an order to 9 of 22 that really have none. Its competing phases and elements may have used any of our builds. Put on one zero, their energies agreed within 0.13 meV per atom in nine of ten, but about one magnetic run in fifty ended in another state."}, "notes": ["The moments are spins alone, and a site's is that within a sphere whose radius is about 0.4 of its atom's shortest bond.", "A label such as Cl1 counts that element's sites, in the structure's order.", "Without a U, the gap in r²SCAN+rVV10 of a compound with moments on an open d shell can be several times too narrow."], "caution": "Some of these results are doubtful; see the notes after them.", "values": {"magnetic_order": "ferromagnetic", "kind_of_order_is_decided_in_this_method": false, "net_moment_μB_per_formula_unit": 5.0, "magnetisation_T": 0.17, "site_moments_μB": {"Mn": 4.07, "Cl1": 0.05, "Cl2": 0.05}, "list_of_orders": [{"order": "spins opposed in all of the Mn–Mn pairs at 7.25 Å, all at 7.64 Å and half at 7.88 Å", "energy_meV_per_magnetic_atom": -0.4}, {"order": "spins opposed in all of the Mn–Mn pairs at 7.25 Å, none at 7.64 Å and half at 7.88 Å", "energy_meV_per_magnetic_atom": -0.3}, {"order": "spins opposed in none of the Mn–Mn pairs at 7.25 Å, all at 7.64 Å and none at 7.88 Å", "energy_meV_per_magnetic_atom": -0.2}, {"order": "spins opposed in none of the Mn–Mn pairs at 7.25 Å, all at 7.64 Å and all at 7.88 Å", "energy_meV_per_magnetic_atom": -0.2}, {"order": "parallel spins", "energy_meV_per_magnetic_atom": 0}]}, "structure": {"cell": {"a": 13.983, "b": 7.252, "c": 14.326, "beta": 107.81}, "sites": [["Mn", "4a", 0.0008, 0.1834, 0.0019], ["C", "4a", 0.1063, 0.301, 0.6306], ["C", "4a", 0.1155, 0.2191, 0.7208], ["C", "4a", 0.1351, 0.2549, 0.2149], ["C", "4a", 0.1734, 0.2958, 0.3214], ["C", "4a", 0.1909, 0.3175, 0.6005], ["C", "4a", 0.2053, 0.2308, 0.1574], ["C", "4a", 0.2262, 0.1489, 0.01], ["C", "4a", 0.2837, 0.1679, 0.7504], ["C", "4a", 0.2824, 0.2513, 0.662], ["C", "4a", 0.3078, 0.2706, 0.1937], ["C", "4a", 0.3281, 0.1905, 0.0472], ["C", "4a", 0.3719, 0.2664, 0.6295], ["O", "4a", 0.3647, 0.2971, 0.5422], ["N", "4a", 0.0424, 0.2395, 0.1612], ["N", "4a", 0.1656, 0.1707, 0.0647], ["N", "4a", 0.2023, 0.1521, 0.7794], ["N", "4a", 0.3687, 0.252, 0.1385], ["N", "4a", 0.464, 0.2435, 0.697], ["H", "4a", 0.0345, 0.3505, 0.5845], ["H", "4a", 0.0505, 0.2065, 0.7467], ["H", "4a", 0.1965, 0.4407, 0.3328], ["H", "4a", 0.1175, 0.271, 0.3587], ["H", "4a", 0.1869, 0.381, 0.5309], ["H", "4a", 0.1938, 0.1021, 0.935], ["H", "4a", 0.2394, 0.2115, 0.3561], ["H", "4a", 0.3417, 0.3209, 0.2679], ["H", "4a", 0.3519, 0.1073, 0.7988], ["H", "4a", 0.3766, 0.1758, 0.0012], ["H", "4a", 0.4737, 0.246, 0.7707], ["Cl", "4a", 0.463, 0.4261, 0.9011], ["Cl", "4a", 0.498, 0.0627, 0.4038]], "relaxed_in": "r²SCAN+rVV10", "starting_structure": "a measured one from the Crystallography Open Database"}, "ground_state": {"method": "r²SCAN+rVV10", "program": "dft", "energy_above_hull_meV_per_atom": 251}, "notes_on_the_results": {"notes": ["By their coarse meshes of k-points, the list's energies can be several meV off.", "Its volume ends 6% smaller than in the measured structure from which it began. The calculation leaves out thermal and zero-point expansion.", "The magnetic order is undecided, since the lowest states are too close to rank with confidence. One of them has opposed spins and no net moment, and the values are for another. The spins lie 7.3 Å or more apart and hardly couple, so they would be paramagnetic at all but the lowest temperatures.", "No state is clearly lower than this one, of those found from eight collinear starts. The list's distances and energies, per Mn, are from rougher runs with fewer k-points, on the structure relaxed from parallel spins. With the full k-points, and relaxed only where that promised a gain, the best other state lies 0.4 meV per Mn lower. That is so slight that parallel spins are shown by convention. The gap depends on the order: in r²SCAN+rVV10 and on the same k-points, another state, with opposed spins and no net moment, has a gap that is 0.09 eV wider. The list leaves out further states, from −0.1 up."]}}